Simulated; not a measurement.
{"formula": "Mg2CrIr5B2", "space_group": "P4/mbm", "property": "surface energy and work function", "of": {"face": "(1 1 0)", "terminations": ["2 Cr, with MgIr2 at 0.97 Å beneath it as cut", "MgIr2, with B at 0.71 Å beneath it as cut"]}, "method": {"name": "r²SCAN on a slab", "program": "dft", "known_error": "In our r²SCAN tests on four faces of Fe and Ni, work functions were 0.25 to 1.0 eV too low, and Fe's mean surface energy matched measurement; other magnets' are untested."}, "notes": ["The slab was started in the crystal's magnetic order, and no other was tried at the face.", "The surface stress is rough: in our test on one face of a metal, it went from 0.8 to 1.9 N/m with the mesh and the thickness.", "The moments are sizes, for each element's outermost atoms, however deep those lie. Each is within a sphere whose radius is about 0.4 of its atom's shortest bond, so a change in that bond at the face changes the value by that alone.", "The cut breaks 20.6 Cr–Ir (2.59 Å), 20.6 Mg–Ir (2.81 Å), 10.3 Ir–Ir (3.03 Å) and 5.2 Mg–B (2.65 Å) bonds per nm², for the two new faces together.", "The slab's two sides differ, so its energy and stress are their means, and any pair of numbers is in the order of the terminations.", "The slab is bare and stoichiometric. A learned potential (PET-OMat) chose its cut and starting positions, from which r²SCAN relaxed it, with its middle held. A reconstruction may have been missed, and no other thickness was tried.", "The values leave out spin–orbit coupling.", "The remaining notes are on the crystal's structure and ground state.", "r²SCAN can give a metal moments that are too large, or that the real one lacks, and can choose the wrong order."], "caution": "Some of these results are doubtful; see the notes after them.", "values": {"mean_surface_energy_J_per_m2": 2.27, "work_function_eV": [4.01, 4.8], "mean_tensile_surface_stress_averaged_over_directions_N_per_m": 3.1, "outer_atoms_move_out_from_slab_middle_A": [{"Cr": 0.12}, {"Mg": -0.17, "Ir": -0.26}], "moment_within_spheres_of_topmost_atoms_μB": [{"Cr": 3.52}, {"Cr": 2.42}], "their_moment_within_spheres_in_the_crystal_μB": [{"Cr": 2.47}, {"Cr": 2.47}]}, "structure": {"cell": {"a": 9.431, "c": 2.91}, "sites": [["Mg", "4g", 0.1771, 0.6771, 0], ["Cr", "2a", 0, 0, 0], ["Ir", "2c", 0, 0.5, 0.5], ["Ir", "8j", 0.0711, 0.2155, 0.5], ["B", "4g", 0.3755, 0.8755, 0]], "relaxed_in": "r²SCAN", "starting_structure": "a calculated one from the Materials Project", "slab": {"atoms": 80, "thickness_A": 13.3, "surface_cell": {"a": 5.82, "b": 13.34, "gamma": 90.0}}}, "ground_state": {"method": "r²SCAN", "program": "dft", "energy_above_hull_meV_per_atom": 0, "magnetic_order": "antiferromagnetic"}, "notes_on_the_results": {"notes": ["The final run, on a finer mesh than the relaxation's, leaves forces of up to 0.12 eV/Å, so the moves are rough.", "Another cut of this face gives 2.21 J/m²."]}, "run_times": {"this_property": ["The learned potential PET-OMat, first guess at the structure, which DFT may not use (40 atoms): 8 s on 4 vCPUs (Intel Xeon).", "The learned potential PET-OMat, screening and relaxations of candidate slabs, 3 runs (at most 96 atoms): from 39 s to 76 s (both of those: 1 face) on 16 vCPUs, summing to 3.0 min.", "r²SCAN relaxation in a fixed cell, 5 runs (80 atoms, spin-polarised, cell with vacuum): from 3.6 min (21 k-points, 6 steps) to 7.9 min (28 k-points, 6 steps) on 16 vCPUs (AMD EPYC), summing to 29 min.", "r²SCAN single point, 8 runs (spin-polarised): from 94 s (40 atoms, 500 k-points) to 7.3 min (80 atoms, 60 k-points, cell with vacuum) on 16 vCPUs (AMD EPYC), summing to 34 min.", "Together these used 18 vCPU-hours.", "These runs were for 5 cuts of its faces together."]}}